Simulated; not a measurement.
{"material": "A free film of anatase (I4₁/amd) TiO2 with (101) faces, 6 layers of cations thick, in a 2×1 cell, at its crystal's own lattice, bare, doped with 1 × (1 Sr for Ti and 1 O vacancy) in the cell", "series": ["A free film of TiO2, 6 layers of cations thick, with 4 in each, at its crystal's own lattice, doped with 1 × (1 Sr for Ti and 1 O vacancy) in the cell. What changes is the phase and its face.", "A free film of anatase (I4₁/amd) TiO2 with (101) faces, 6 layers of cations thick, in a 2×1 cell, at its crystal's own lattice, bare, doped with 1 × (a dopant's neutral group) in the cell. What changes is the dopant."], "method": "Plane-wave PAW DFT in VASP 6.6.1, with static nuclei and a 600 eV cutoff, on a neutral periodic film of Ti23SrO47 with 14 Å of vacuum and a dipole correction. It was cut from the crystal's r²SCAN+rVV10 structure (indexed on a cell of 3.775, 3.775 and 9.530 Å at 90.0°, 90.0° and 90.0°), with a face of 7.549 × 5.462 Å at 69.8°. Energies are on a 1×3 k-mesh that is shifted off Γ. Levels are on a 2×2 one with Γ, which can miss a band's edge, and so are HSE06's energies, as differences from r²SCAN+rVV10's. One-shot HSE06 is HSE06's energy and levels on r²SCAN+rVV10's orbitals, without self-consistency. There is no vibrational energy, substrate or electrode. The cell has 24 cation sites, 4 in each layer, so the dopants aren't dilute. At each depth the learned potential PET-MAD, with an electrostatic term of ours, searched their sites and surroundings, from the undoped film's r²SCAN+rVV10 structure. The dopants stay in the named layers of cations, or for an anion beside them, and anything that only balances their charge may lie about a layer further. The middle is only 2 layers under a face's, so it isn't the bulk. It is both central layers, which dopants may share, so the sign of the vacuum's step there can depend on which the search took. r²SCAN+rVV10 relaxed the lowest few, with every atom free and steps from PET-MAD, and the other functionals' values are single points on the lowest that keeps the phase, or failing that the lowest. For the solution energy the undoped film takes up 1 cation of rock-salt SrO and gives off 1 cation of rutile TiO2. By our own mark, a doped film keeps its phase if the bonds of the half of its cations that lie furthest from the dopants are, as vectors, within 0.16 Å of the undoped film's on average.", "known_errors": ["r²SCAN+rVV10's segregation energies, against 4 estimated from annealed surfaces (Y in ZrO2 and Al2O3, Ca in MgO and Mg in Al2O3): 143% off on average (our mark is 50%), and 3 are too large in size; 4 of 4 have the right sign. This missed our marks. Their trends across dopants, and the solution energies, are unchecked.", "The crystals' ionisation energies in HSE06, one-shot or self-consistent, against 9 from photoemission on oxides and GaN: 7% off on average (our mark is 10%), and 3 are too large in size; the changes between them are 71% off (mark 50%), and 24 of 27 go the right way. This missed our marks.", "A search with twice the effort, from another seed, found a lower form, by over 0.05 eV a cell, in 3 of 35 of the dopants' depths that keep their phase. The largest gain was 1.05 eV a cell, or 70% of their mean solution energy.", "In PBEsol, Quantum ESPRESSO's energies for each area differ from VASP's by 1.1% on average, in 82 of our bare films.", "On average over the 83 of our bare TiO2 films that had both, one-shot HSE06 differs from self-consistent HSE06 by 1.2% in the energy for each area, -0.04 eV (-0.4%) in the ionisation energy and +0.40 eV (+10.1%) in the gap.", "All these functionals put the anatase, brookite and α-PbO₂-type crystals under rutile, but calorimetry has the first two 27 and 7 meV per cation over it (Ranade et al., 2002), so comparisons of TiO2's phases are biased against rutile.", "A dopant's own empty level may be further off. One-shot gaps are wider than self-consistent ones by 10% in TiO2, 32% in CeO2, and within 5% of them in our other compounds that had both.", "A doped film often has several nearly tied forms, and which is lowest can change the vacuum's step by 1 eV, or as much as its whole size."], "doubts": ["Some of these results are doubtful; see the notes after them."], "thickness_at_the_crystal's_density_nm": 2.11, "segregation_energy_eV_per_Sr": {"about": "The film's energy with the dopants there, over that with them in its middle.", "in the top layer": {"r²SCAN+rVV10": -1.449, "r²SCAN": -1.376, "PBEsol": -1.148, "LDA": -1.312, "one-shot HSE06": -1.411, "methods_agree_on_the_sign": "yes"}, "in the second layer": {"r²SCAN+rVV10": -0.47, "r²SCAN": -0.587, "PBEsol": -0.556, "LDA": -0.471, "one-shot HSE06": -0.835, "methods_agree_on_the_sign": "yes"}}, "about_the_edges": "Against the vacuum beside each face. The film's own edges are its last filled and first empty levels, wherever in the film they lie.", "the_undoped_film's_own_edges_eV": {"r²SCAN+rVV10": {"top": {"ionisation_energy": 7.69, "electron_affinity": 5.09}, "bottom": {"ionisation_energy": 7.7, "electron_affinity": 5.1}, "gap": 2.6}, "one-shot HSE06": {"top": {"ionisation_energy": 8.38, "electron_affinity": 4.27}, "bottom": {"ionisation_energy": 8.39, "electron_affinity": 4.28}, "gap": 4.11}}, "about_the_sites": "Coordinations are Hoppe's effective ones, with their weighted bond lengths, and charges are Bader's. A vacancy's place is the undoped film's O site that is left over when the others are paired with the doped film's anions. Those often move so that two or more sites share the vacancy, and another of them, a few Å away, could then as well have been given.", "with_the_dopants": {"in the top layer": {"search": "PET-MAD relaxed 576 starts, of which 0 left the phase, and r²SCAN+rVV10 relaxed 2. Of PET-MAD's starts, 4 came from the forms that like dopants or hosts take. The others ended +0.08 eV from this one.", "r²SCAN+rVV10_change_in_the_bonds_far_from_them_A": 0.01, "that_change_in_each_layer_from_the_top_A": [0.87, 0.12, 0.05, 0.02, 0.01, 0.01], "solution_energy_eV_per_Sr": {"r²SCAN+rVV10": -0.076, "r²SCAN": -0.038, "PBEsol": 0.128, "LDA": 0.205, "one-shot HSE06": 0.063, "methods_agree_on_the_sign": "no"}, "change_from_the_undoped_film_in_the_top's_vacuum_over_the_bottom's_eV": {"r²SCAN+rVV10": -2.02, "r²SCAN": -2.03, "PBEsol": -1.97, "LDA": -1.97}, "the_film's_own_edges_eV": {"r²SCAN+rVV10": {"top": {"ionisation_energy": 5.63, "electron_affinity": 3.02}, "bottom": {"ionisation_energy": 7.66, "electron_affinity": 5.05}, "gap": 2.61}, "one-shot HSE06": {"top": {"ionisation_energy": 6.33, "electron_affinity": 2.21}, "bottom": {"ionisation_energy": 8.35, "electron_affinity": 4.24}, "gap": 4.12}}, "r²SCAN+rVV10_sites": [{"what": "Sr", "depth_under_the_top_layer_A": -0.77, "coordination": 4.5, "bond_A": 2.519, "bader_charge_e": 1.68}, {"what": "O vacancy", "depth_under_the_top_layer_A": -1.1, "distances_to_those_before_A": [0.38]}]}, "in the second layer": {"search": "PET-MAD relaxed 673 starts, of which 0 left the phase, and r²SCAN+rVV10 relaxed 5. Of PET-MAD's starts, 5 came from the forms that like dopants or hosts take. The others ended +0.04, +0.56, +0.57 and +0.59 eV from this one.", "r²SCAN+rVV10_change_in_the_bonds_far_from_them_A": 0.01, "that_change_in_each_layer_from_the_top_A": [1.08, 0.73, 0.06, 0.01, 0.01, 0.0], "solution_energy_eV_per_Sr": {"r²SCAN+rVV10": 0.903, "r²SCAN": 0.751, "PBEsol": 0.72, "LDA": 1.046, "one-shot HSE06": 0.639, "methods_agree_on_the_sign": "yes"}, "change_from_the_undoped_film_in_the_top's_vacuum_over_the_bottom's_eV": {"r²SCAN+rVV10": 0.28, "r²SCAN": 0.29, "PBEsol": 0.26, "LDA": 0.26}, "the_film's_own_edges_eV": {"r²SCAN+rVV10": {"top": {"ionisation_energy": 7.98, "electron_affinity": 5.3}, "bottom": {"ionisation_energy": 7.71, "electron_affinity": 5.02}, "gap": 2.68}, "one-shot HSE06": {"top": {"ionisation_energy": 8.68, "electron_affinity": 4.48}, "bottom": {"ionisation_energy": 8.4, "electron_affinity": 4.21}, "gap": 4.19}}, "r²SCAN+rVV10_sites": [{"what": "Sr", "depth_under_the_top_layer_A": 2.0, "coordination": 6.4, "bond_A": 2.558, "bader_charge_e": 1.67}, {"what": "O vacancy", "depth_under_the_top_layer_A": 1.46, "distances_to_those_before_A": [0.62]}]}, "in the middle": {"search": "PET-MAD relaxed 621 starts, of which 6 left the phase, and r²SCAN+rVV10 relaxed 6. Of PET-MAD's starts, 5 came from the forms that like dopants or hosts take. The others ended +0.01, +0.14, +0.14, +0.17 and +0.27 eV from this one.", "r²SCAN+rVV10_change_in_the_bonds_far_from_them_A": 0.03, "that_change_in_each_layer_from_the_top_A": [0.04, 0.15, 0.89, 0.18, 0.03, 0.01], "solution_energy_eV_per_Sr": {"r²SCAN+rVV10": 1.372, "r²SCAN": 1.338, "PBEsol": 1.276, "LDA": 1.518, "one-shot HSE06": 1.474, "methods_agree_on_the_sign": "yes"}, "change_from_the_undoped_film_in_the_top's_vacuum_over_the_bottom's_eV": {"r²SCAN+rVV10": 0.43, "r²SCAN": 0.43, "PBEsol": 0.38, "LDA": 0.38}, "the_film's_own_edges_eV": {"r²SCAN+rVV10": {"top": {"ionisation_energy": 7.74, "electron_affinity": 5.33}, "bottom": {"ionisation_energy": 7.33, "electron_affinity": 4.91}, "gap": 2.42}, "one-shot HSE06": {"top": {"ionisation_energy": 8.44, "electron_affinity": 4.49}, "bottom": {"ionisation_energy": 8.02, "electron_affinity": 4.07}, "gap": 3.95}}, "r²SCAN+rVV10_sites": [{"what": "Sr", "depth_under_the_top_layer_A": 7.64, "coordination": 7.6, "bond_A": 2.64, "bader_charge_e": 1.66}, {"what": "O vacancy", "depth_under_the_top_layer_A": 7.41, "distances_to_those_before_A": [0.62]}]}}, "r²SCAN+rVV10_structure_with_the_dopants_in_the_top_layer": {"cell_A": [[7.549, 0.0, 0.0], [1.887, 5.125, 0.0], [0.0, 0.0, 34.0]], "fractional_positions": {"O": "0.6739 0.3070 0.7936; 0.5404 0.8967 0.7740; 0.0300 0.9358 0.7738; 0.8648 0.6006 0.7563; 0.3605 0.5656 0.7491; 0.7262 0.1719 0.7217; 0.2187 0.1083 0.7169; 0.6020 0.6236 0.6899; 0.1011 0.6328 0.6871; 0.4562 0.1992 0.6627; 0.9554 0.1971 0.6604; 0.7772 0.9097 0.6441; 0.2779 0.9124 0.6425; 0.6342 0.4806 0.6194; 0.1333 0.4798 0.6178; 0.5321 0.9013 0.5844; 0.0276 0.9029 0.5829; 0.3879 0.4701 0.5585; 0.8864 0.4705 0.5579; 0.7088 0.1840 0.5409; 0.2089 0.1833 0.5408; 0.5662 0.7520 0.5153; 0.0667 0.7521 0.5145; 0.4609 0.1759 0.4811; 0.9604 0.1771 0.4806; 0.3183 0.7463 0.4547; 0.8176 0.7466 0.4546; 0.6403 0.4576 0.4380; 0.1401 0.4579 0.4378; 0.4971 0.0298 0.4117; 0.9969 0.0303 0.4115; 0.3907 0.4564 0.3782; 0.8903 0.4570 0.3780; 0.2472 0.0301 0.3514; 0.7470 0.0302 0.3514; 0.5700 0.7388 0.3352; 0.0699 0.7388 0.3352; 0.4251 0.3181 0.3081; 0.9250 0.3183 0.3080; 0.3155 0.7564 0.2761; 0.8153 0.7567 0.2760; 0.1740 0.3221 0.2477; 0.6740 0.3221 0.2477; 0.4947 0.0390 0.2255; 0.9947 0.0391 0.2255; 0.3477 0.6269 0.2064; 0.8478 0.6269 0.2064", "Sr": "0.2047 0.2844 0.7800", "Ti": "0.7575 0.9924 0.7668; 0.6367 0.5516 0.7533; 0.1659 0.8143 0.7288; 0.6861 0.2783 0.6666; 0.1889 0.2698 0.6658; 0.5481 0.8306 0.6429; 0.0405 0.8409 0.6371; 0.6178 0.5482 0.5626; 0.1202 0.5397 0.5613; 0.4798 0.1060 0.5382; 0.9750 0.1123 0.5360; 0.5493 0.8205 0.4585; 0.0505 0.8172 0.4580; 0.4101 0.3806 0.4349; 0.9081 0.3833 0.4341; 0.4790 0.1025 0.3542; 0.9794 0.1014 0.3541; 0.3401 0.6591 0.3329; 0.8394 0.6599 0.3326; 0.4053 0.3970 0.2481; 0.9053 0.3967 0.2480; 0.2698 0.9390 0.2318; 0.7697 0.9391 0.2317"}}, "notes_on_the_results": {"doubts": ["With the host's own atoms put back, the film with the dopants in the top layer relaxes in PET-MAD to 1.56 eV over the undoped film, so its values probably include a lasting rearrangement of the host.", "PET-MAD hasn't shown that the film with the dopants in the middle returns to its phase with the host's own atoms put back, so its values may include a lasting rearrangement of the host."]}, "run_times": ["a crystal's r²SCAN+rVV10 relaxation in VASP, with steps from PET-MAD, 3 runs (2 to 6 atoms): 77 to 370 s each on 8 vCPUs (AMD EPYC, Intel Xeon).", "a search of the faces with the learned potential PET-MAD, 4 runs (36 to 72 atoms): 168 to 471 s each on 16 vCPUs (AMD EPYC, Intel Xeon).", "a film's r²SCAN+rVV10 relaxation in VASP, with steps from PET-MAD (36 atoms): 1,035 s on 16 vCPUs (AMD EPYC).", "a film's r²SCAN+rVV10 relaxation in VASP, with steps from PET-MAD, 14 runs (71 to 72 atoms): 1,036 to 11,308 s each on 32 vCPUs (AMD EPYC, Intel Xeon).", "a search of the dopants' sites with the learned potential PET-MAD, 12 runs (71 atoms): 284 to 564 s each on 32 vCPUs (AMD EPYC, Intel Xeon).", "a search of the dopants' sites with the learned potential PET-MAD, 3 runs (71 atoms): 77 to 129 s each on 8 vCPUs (AMD EPYC).", "a film's single points in VASP, in r²SCAN+rVV10, r²SCAN, PBEsol and the LDA, with Bader's charges by critic2, 4 runs (71 to 72 atoms): 2,051 to 3,333 s each on 32 vCPUs (AMD EPYC).", "a film's one-shot HSE06 single point in VASP, after one in r²SCAN+rVV10, 3 runs (71 atoms): 2,462 to 3,646 s each on 16 vCPUs (AMD EPYC, Intel Xeon).", "a film's one-shot HSE06 single point in VASP, after one in r²SCAN+rVV10 (72 atoms): 1,336 s on 32 vCPUs (AMD EPYC).", "a crystal's single points in VASP, in r²SCAN+rVV10, r²SCAN, PBEsol and the LDA, with Bader's charges by critic2, 3 runs (2 to 12 atoms): 99 to 192 s each on 8 vCPUs (AMD EPYC).", "a crystal's one-shot HSE06 single point in VASP, after one in r²SCAN+rVV10, 3 runs (2 to 12 atoms): 47 to 351 s each on 8 vCPUs (AMD EPYC, Intel Xeon)."]}